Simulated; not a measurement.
{"formula": "HfZrSi4", "space_group": "Amm2", "property": "optical response and colour of a metal", "method": {"name": "r²SCAN", "program": "dft", "known_error": "In our tests on 21 metals, its reflectance near 633 nm missed the measured one by 4 percentage points in the median, but by 19 to 28 in copper, TiN and AuAl₂, and in an earlier test by 38 in VN."}, "notes": ["The spectrum is that of independent particles, without local fields or spin–orbit coupling. The free electrons' damping isn't calculated, but taken as 0.1 eV. The transitions between bands are smeared by 0.1 eV, and their lifetimes, which would smooth peaks and dips, are left out.", "A reflectance is a flat surface's at normal incidence, and the colour is that of its mirror reflection in daylight. They and ε are means over polarisations. The film is free-standing and has that mean ε, and the sunlight is AM1.5G. The sphere is far smaller than the wavelength, and a value for a range is a mean over photon energy.", "The lowest plasmon is taken as the first energy at which ε₁ rises through zero with an ε₂ under 2, or under 5 if that zero is sharp. The strongest peak of energy loss can lie far higher. Over 8 eV ε₁ often grazes zero, so the plasmon can be many eV wide, and another zero could have counted. Its energy hasn't been tested against measurement."], "structure": {"cell": {"a": 3.654, "b": 3.671, "c": 14.731}, "sites": [["Hf", "2a", 0, 0, 0], ["Zr", "2b", 0.5, 0, 0.2117], ["Si", "2a", 0, 0, 0.3573], ["Si", "2a", 0, 0, 0.6562], ["Si", "2b", 0.5, 0, 0.5515], ["Si", "2b", 0.5, 0, 0.8568]], "relaxed_in": "r²SCAN", "starting_structure": "a calculated one from the Open Quantum Materials Database"}, "values": {"unscreened_plasma_energy_of_free_electrons_eV": 3.81, "least_unscreened_plasma_energy_over_polarisations_eV": 2.64, "polarisation_of_plasmon_and_onset": "along a", "lowest_plasmon_eV": 18.57, "interband_onset_eV": null, "reflectance_percent": {"450 nm": 52, "550 nm": 53, "633 nm": 53, "650 nm": 53}, "permittivity_at_633_nm": {"ε1": 11, "ε2": 25}, "interband_ε2": {"0.5 eV": 29, "0.75 eV": 30, "1 eV": 27, "1.25 eV": 25, "1.5 eV": 22, "2 eV": 24, "3 eV": 20, "5 eV": 15}, "colour_CIELAB": {"L*": 78, "a*": -1, "b*": 1, "C*": 1}, "sunlight_absorbed_by_an_opaque_piece_percent": 46, "daylight_through_a_10_nm_film_percent": 18, "width_of_hyperbolic_range_eV": 0.0, "absorption_of_a_small_sphere_in_water_um2_per_um3": {"400 to 700 nm": 9.8, "700 to 1350 nm": 4.1}, "mean_interband_ε2_from_800_to_2500_nm": 27}, "ground_state": {"method": "r²SCAN", "program": "dft", "energy_above_hull_meV_per_atom": 4, "magnetic_order": "none"}, "notes_on_the_results": {"notes": ["The free electrons' plasma energy is 3.81 eV (4.4 along a, 4.1 along b and 2.6 along c). The plasmon is given for light polarised along a, where the crystal conducts best. That polarisation's ε₁ first rises through zero at 0.84 eV, but with an ε₂ of 22 that is too damped to count as a plasmon. The lowest zero that is sharp, or has little loss, is the plasmon at 18.57 eV.", "For light polarised along a, the ε₂ of the transitions between bands is already over 1 at 0.3 eV, the lowest energy that is looked at, so no onset is given. A clear window, in which it stays under 1 just above the plasmon, is looked for only where the plasmon lies under 5 eV.", "At 633 nm, depending on the polarisation, it reflects 53% along a, 55% along b and 52% along c, a contrast of 3 points.", "The absorption of a small sphere of it in water has no strong, clear peak between 0.5 and 5 eV, but rises to 35 μm² per μm³ by 5 eV. The sphere's plasmon needs ε₁ near −3.5 and a small ε₂.", "From 3.16 eV to 4.27 eV, ε₁ is negative for one polarisation and positive for another, and that is the widest of several such stretches. But to count as hyperbolic it has to be larger in size than ε₂ in both, and no such range is 0.05 eV wide. Within that stretch it comes nearest at 4.05 eV, where ε is 4.0 + 22i along a, 0.23 + 18i along b and −2.9 + 16i along c."]}, "run_times": {"this_property": ["r²SCAN single point with independent-particle optics (6 atoms, 576 k-points, 288-point k-mesh for the optics, 69 bands, k·p interpolation between the k-points): 51 s on 4 vCPUs (AMD EPYC)."]}}